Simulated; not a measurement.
{"title": "HBr replacing CH₃ on (*O)Si(CH₃)₃, on α-cristobalite SiO₂(101) with 2.4 OSiMe₃ and 2.4 OH per nm²", "sort": "exchange of an end group", "process": "chemical etching, by neutral molecules or atoms in a vacuum, with no ions, light or solvent", "equation": "(*O)Si(CH₃)₃ + HBr(g) → (*O)SiBr(CH₃)₂ + CH₄(g)", "notation": "A star marks an atom that is bound to the rest of the solid, a dot a dangling bond, and (g) one molecule or atom in the gas.", "surface": "α-cristobalite SiO₂(101) with 2.4 OSiMe₃ and 2.4 OH per nm².", "molecules": ["HBr, hydrogen bromide"], "series": [{"series": "A molecule breaks one of a surface atom's bonds (the proton's relay: none; the surface: α-cristobalite SiO₂(101) with 2.4 OSiMe₃ and 2.4 OH per nm²; the site: 1; the bond: to CH₃; the atom's end groups: (CH₃)₃; the atom's bonds to the solid: 1)", "what_changes": "the etchant", "here": "HBr"}], "method": {"slab": "The slab was cut from the bulk crystal, with two sheets of tetrahedra. Its lowest layers are held at the bulk's places, and their cut bonds are capped with H. Its top was annealed with the learned potential PET-MAD-S 1.6, and r²SCAN+rVV10 then chose among several forms. SiMe₃ took the place of H in half of the silanols. For this record DFT relaxed all but the 40 held atoms of the slab's 160 (Si₃₆C₁₂H₄₈O₆₄), in a periodic cell of 12.86 by 12.86 Å at 99° (1.63 nm²) that is 27.5 Å high.", "dft": "Plane-wave PAW DFT, with a cutoff of 540 eV (around which the plane waves fade out), the Γ point alone, Gaussian smearing of 0.01 eV and a dipole correction. Each gas is one molecule in a box, at the same cutoff. Structures were converged on r²SCAN+rVV10's own forces, to 0.03 eV/Å unless a doubt says otherwise, by our optimiser, in which a learned potential only chooses the next point. Each energy is then a single point with a search for lower electronic states, magnetic ones included. The values in HSE06-D3(BJ), rev-vdW-DF2, RPBE and ωB97M-V are such single points on r²SCAN+rVV10's structures, and not those methods' own minima or saddles. RPBE has no dispersion term, so can put a state that dispersion binds, as it does a large adsorbed molecule, far too high.", "search": "Paths were searched with the potential PET-MAD (PET-MAD-S 1.6, learned from r²SCAN without spin), with D3(BJ) added. From 3 choices of reacting atoms it relaxed 171 poses with the bonds half made, tried to climb from 18 of them to saddles, and drove the bonds from 10 other starts, and found 12 paths, repeats included. 5 of the lowest paths were then tried in DFT. The record gives one that runs downhill from the gas if there is one, and otherwise the lowest, preferring those without side reactions. Each saddle has a negative curvature in DFT, and was followed down on both sides. A lower path, or another reaction altogether, may exist. Any barrier between the gas and the path's start wasn't searched for in DFT. Beside those counts, a second search from 40 new starts, with another learned potential, offered DFT no further path. The lowest product was also sought by a second search, from new starts. DFT also relaxed an adsorbed form that was built from a like step's. That gave the adsorbed complex.", "clusters": "A value “on a cluster” is the slab's in ωB97M-V, plus the named method's less ωB97M-V's on C3H11BrOSi, which is cut from each structure around the reacting atoms, with H on its 1 cut bonds. A gas is its own cluster. Those runs are the DFT code's, all-electron and scalar-relativistic, with the functionals in x2c-TZVPPall with added diffuse functions, and with no counterpoise correction. CCSD(T) is on restricted Hartree–Fock orbitals, with a frozen core and frozen natural orbitals, in x2c-TZVPPall, and MP2 adds the step to x2c-QZVPPall with diffuse functions, without extrapolating. Whatever the cluster leaves out, such as most of a molecule's binding by dispersion, stays the hybrid's. As a test of the cut, the change from r²SCAN+rVV10 to ωB97M-V in the barrier differs by 0.06 eV between cluster and slab, or 4% of that value. The lowest product has a cluster of its own, around its reacting atoms and any other changed bonds, which is cut from the surface before the step too. No test of that cut is given.", "zero_point_terms": "They are harmonic, from the vibrations of 16 atoms at and around the reacting bonds, with all the others held.", "warnings": "The optimiser's points go through the program's interface for dynamics, which can warn of a trajectory's energy whenever the search jumps to an unrelated structure. A real change of electronic state at a given structure shows against its single point, and is then listed as a doubt."}, "known_errors": ["Where 17 saddles from the same search were set against experiments, mostly for small molecules on silicon and metals, r²SCAN+rVV10's energy from the gas was off by 0.38 eV on average (70% of their mean size), and too low in 16. Against seven measured activation energies of eliminations from silanes, halodisilanes and germanes in the gas, r²SCAN+rVV10 with zero-point terms was off by 0.18 eV on average (8%), and missed our mark on the changes between like reactions (0.28 eV off, or about 100% of their mean size). On those molecules ωB97M-V (7%) and CCSD(T) (5%) met our marks. The highest step of one atom's removal didn't predict the measured activation energies of eight whole etches of Si and SiO₂, and missed our mark. Three of those, all by halogens or their atoms, had a stage for which no path to a stable product was found, and the other five were off by 0.8 eV on average (about 80%).", "In a random 44 steps with a whole barrier, a harder search from another seed moved that by a mean 0.04 eV (3%), and lowered no highest saddle by over 0.05 eV, but in two it found only a barrier 0.3 or 0.5 eV (5 or 48%) higher. Of eight with a partial or stray path, it lowered one by 1.05 eV (75% of those barriers' mean). Of 11 with no barrier, it gave a saddle in one. ", "Energies are electronic ones, extrapolated to no smearing, with no zero-point, thermal or entropy terms and no spin–orbit coupling. They hold for this slab and coverage, and the slab's size wasn't varied for this case."], "doubts": ["Some of these results are doubtful; see the notes after them."], "reacting_bonds": {"mechanism_searched": "The reacting Si atom gains Br, and the C atom from which it parts gains H.", "site_and_mechanism": "directly", "bonds_to_form": ["Si134–Br161", "C139–H162"], "bonds_to_break": ["Br161–H162", "Si134–C139"]}, "outcome": "One saddle was found on the path.", "values": [{"quantity": "barrier", "definition": "The energy of the saddle less that of the adsorbed complex. The path itself starts 0.30 eV above the latter, and no barrier between those two was calculated.", "eV": {"r²SCAN+rVV10": 1.45, "CCSD(T) on a cluster": 1.64, "HSE06-D3(BJ)": 1.49, "rev-vdW-DF2": 1.43, "RPBE": 1.21, "ωB97M-V": 1.54}, "agreement": "The slab's 4 methods with dispersion span 0.11 eV, or 8% of r²SCAN+rVV10's value.", "zero_point_term_to_add_eV": {"r²SCAN+rVV10": 0.04}}, {"quantity": "saddle's energy from the gas", "definition": "The energy of the saddle less that of the reactants apart. It's negative where the saddle lies below the gas's level.", "eV": {"r²SCAN+rVV10": 1.0, "CCSD(T) on a cluster": 1.23, "HSE06-D3(BJ)": 1.02, "rev-vdW-DF2": 1.03, "RPBE": 1.44, "ωB97M-V": 1.13}, "agreement": "The slab's 4 methods with dispersion agree on the sign, and span 0.13 eV, or 13% of r²SCAN+rVV10's value. RPBE, without dispersion, has the same sign as r²SCAN+rVV10.", "zero_point_term_to_add_eV": {"r²SCAN+rVV10": 0.09}}, {"quantity": "reverse barrier", "definition": "The energy of the saddle less that of the path's end.", "eV": {"r²SCAN+rVV10": 2.34, "CCSD(T) on a cluster": 2.57, "HSE06-D3(BJ)": 2.36, "rev-vdW-DF2": 2.25, "RPBE": 2.23, "ωB97M-V": 2.45}, "agreement": "The slab's 4 methods with dispersion span 0.20 eV, or 9% of r²SCAN+rVV10's value.", "zero_point_term_to_add_eV": {"r²SCAN+rVV10": -0.03}}, {"quantity": "largest rise", "definition": "Each method's own largest rise from one state to a later one, between the reactants and the products, among the states that it calculated. In r²SCAN+rVV10 it's from the adsorbed complex to the saddle.", "eV": {"r²SCAN+rVV10": 1.45, "CCSD(T) on a cluster": 1.64, "HSE06-D3(BJ)": 1.49, "rev-vdW-DF2": 1.43, "RPBE": 1.44, "ωB97M-V": 1.54}, "agreement": "The slab's 4 methods with dispersion span 0.11 eV, or 8% of r²SCAN+rVV10's value.", "zero_point_term_to_add_eV": {"r²SCAN+rVV10": 0.04}}, {"quantity": "adsorption energy", "definition": "The energy of the adsorbed complex less that of the reactants apart. It's negative where the gas binds, before it reacts. Only places near the reacting sites were searched.", "eV": {"r²SCAN+rVV10": -0.44, "CCSD(T) on a cluster": -0.41, "HSE06-D3(BJ)": -0.47, "rev-vdW-DF2": -0.4, "RPBE": 0.23, "ωB97M-V": -0.41}, "agreement": "The slab's 4 methods with dispersion agree on the sign, and span 0.07 eV, or 16% of r²SCAN+rVV10's value. RPBE, without dispersion, has the opposite sign to r²SCAN+rVV10.", "zero_point_term_to_add_eV": {"r²SCAN+rVV10": 0.04}}, {"quantity": "reaction energy", "definition": "The energy of the products apart less that of the reactants apart. It's negative where the step releases energy. The surface after was relaxed from this path's end, and may not be in its lowest form.", "eV": {"r²SCAN+rVV10": -1.12, "CCSD(T) on a cluster": -1.1, "HSE06-D3(BJ)": -1.14, "rev-vdW-DF2": -1.05, "RPBE": -1.06, "ωB97M-V": -1.09}, "agreement": "The slab's 4 methods with dispersion agree on the sign, and span 0.09 eV, or 8% of r²SCAN+rVV10's value. RPBE, without dispersion, has the same sign as r²SCAN+rVV10.", "zero_point_term_to_add_eV": {"r²SCAN+rVV10": 0.07}}, {"quantity": "reaction energy to the lowest product found", "definition": "The same equation's energy, to the lowest product of a separate search over sites and conformers, which a learned potential proposed and DFT relaxed. No path to that product was calculated. This case's series take this value. Its route or site: directly. In it Si134 is bonded to O133, C139, C135 and Br161; Br161 is bonded to Si134.", "eV": {"r²SCAN+rVV10": -1.25, "CCSD(T) on a cluster": -1.2, "HSE06-D3(BJ)": -1.28, "rev-vdW-DF2": -1.19, "RPBE": -1.19, "ωB97M-V": -1.2}, "agreement": "The slab's 4 methods with dispersion agree on the sign, and span 0.09 eV, or 7% of r²SCAN+rVV10's value. RPBE, without dispersion, has the same sign as r²SCAN+rVV10."}, {"quantity": "reaction energy before anything leaves", "definition": "The energy of the path's end less that of the reactants apart.", "eV": {"r²SCAN+rVV10": -1.34, "CCSD(T) on a cluster": -1.34, "HSE06-D3(BJ)": -1.33, "rev-vdW-DF2": -1.22, "RPBE": -0.8, "ωB97M-V": -1.32}, "agreement": "The slab's 4 methods with dispersion agree on the sign, and span 0.12 eV, or 9% of r²SCAN+rVV10's value. RPBE, without dispersion, has the same sign as r²SCAN+rVV10.", "zero_point_term_to_add_eV": {"r²SCAN+rVV10": 0.12}}, {"quantity": "desorption energy of what leaves", "definition": "The energy of the products apart less that of the path's end. It includes the surface's relaxation afterwards, and no barrier to it was searched for.", "eV": {"r²SCAN+rVV10": 0.21, "CCSD(T) on a cluster": 0.24, "HSE06-D3(BJ)": 0.2, "rev-vdW-DF2": 0.17, "RPBE": -0.27, "ωB97M-V": 0.23}, "agreement": "The slab's 4 methods with dispersion agree on the sign, and span 0.06 eV, or 29% of r²SCAN+rVV10's value. RPBE, without dispersion, has the opposite sign to r²SCAN+rVV10.", "zero_point_term_to_add_eV": {"r²SCAN+rVV10": -0.05}}], "rate_constants": {"about": "log₁₀ of rates in s⁻¹ over one saddle at one site, by harmonic transition-state theory. Each takes its method's energies, and r²SCAN+rVV10's quantum vibrations of the atoms that the zero-point terms cover, with those under 50 cm⁻¹ raised to that. The spread is that of the methods with dispersion. It isn't the whole error, since tunnelling, other paths, anharmonic motion and the other atoms' entropy are left out. None is given where a barrier is too low for the theory, or from a molecule that the method binds by under 3kT. They haven't been checked against measurements, and aren't rates of growth or etching.", "tables": [{"of": "From the gas over the saddle. It's for a free site and an ideal gas at 1 Torr, and holds while adsorbed molecules mostly desorb again. None is given where they would mostly fill the site.", "rates": [{"celsius": 25, "log10_per_second": {"r²SCAN+rVV10": -16.0, "CCSD(T) on a cluster": -19.8, "HSE06-D3(BJ)": -16.3, "rev-vdW-DF2": -16.4, "RPBE": -23.3, "ωB97M-V": -18.1}, "spread_in_decades": 3.8}, {"celsius": 250, "log10_per_second": {"r²SCAN+rVV10": -8.1, "CCSD(T) on a cluster": -10.3, "HSE06-D3(BJ)": -8.3, "rev-vdW-DF2": -8.3, "RPBE": -12.3, "ωB97M-V": -9.3}, "spread_in_decades": 2.2}, {"celsius": 600, "log10_per_second": {"r²SCAN+rVV10": -3.8, "CCSD(T) on a cluster": -5.1, "HSE06-D3(BJ)": -3.9, "rev-vdW-DF2": -3.9, "RPBE": -6.3, "ωB97M-V": -4.5}, "spread_in_decades": 1.3}]}, {"of": "From the adsorbed complex over the saddle. The molecule can desorb instead, so this doesn't rank gases by how readily they react.", "rates": [{"celsius": 25, "log10_per_second": {"r²SCAN+rVV10": -12.9, "CCSD(T) on a cluster": -16.3, "HSE06-D3(BJ)": -13.7, "rev-vdW-DF2": -12.6, "RPBE": null, "ωB97M-V": -14.5}, "spread_in_decades": 3.7}, {"celsius": 250, "log10_per_second": {"r²SCAN+rVV10": -2.1, "CCSD(T) on a cluster": -4.0, "HSE06-D3(BJ)": -2.6, "rev-vdW-DF2": -1.9, "RPBE": null, "ωB97M-V": -3.0}, "spread_in_decades": 2.1}, {"celsius": 600, "log10_per_second": {"r²SCAN+rVV10": 3.6, "CCSD(T) on a cluster": 2.5, "HSE06-D3(BJ)": 3.3, "rev-vdW-DF2": 3.7, "RPBE": null, "ωB97M-V": 3.1}, "spread_in_decades": 1.2}]}, {"of": "Backwards from the path's end over the saddle. The molecule can desorb instead, so this doesn't rank gases by how readily they react.", "rates": [{"celsius": 25, "log10_per_second": {"r²SCAN+rVV10": -27.6, "CCSD(T) on a cluster": -31.5, "HSE06-D3(BJ)": -27.9, "rev-vdW-DF2": -26.0, "RPBE": null, "ωB97M-V": -29.4}, "spread_in_decades": 5.5}, {"celsius": 250, "log10_per_second": {"r²SCAN+rVV10": -11.0, "CCSD(T) on a cluster": -13.3, "HSE06-D3(BJ)": -11.2, "rev-vdW-DF2": null, "RPBE": null, "ωB97M-V": -12.1}}]}]}, "states": {"about": "All of these are r²SCAN+rVV10's, unless a key names another method. An atom's number is its place in the cell, and a bonded neighbour is any atom within about 1.3 times the sum of the covalent radii, which at a saddle can be a mere contact. Energies count from the surface before the step, with any arriving gas far away. An imaginary wavenumber is from DFT's curvature along a direction that the optimiser's model gave, so its size is a lower limit. Stiff vibrations are the harmonic ones above 1300 cm⁻¹, of the atoms around the reacting bonds alone. A slab's gap and edges are those of the whole thin slab at its k-points, surface states and underside included, so they aren't the material's own. Where a molecule has no bound empty level, its LUMO is a state of its box. The dipole is the whole cell's, and is positive where its positive end is on top.", "in_order": [{"state": "the surface before the step", "is": "a minimum", "lengths_Å": {"Si134–C139": 1.86}, "bonded_neighbours_Å": {"Si134": "O133 1.66, C139 1.86, C135 1.86, C143 1.86", "C139": "H141 1.09, H142 1.09, H140 1.09, Si134 1.86"}, "bader_charges_e": {"Si134": 3.06, "C139": -0.76}, "gap_eV": {"r²SCAN+rVV10": 5.93, "HSE06-D3(BJ)": 6.74}, "band_edges_from_the_vacuum_eV": {"r²SCAN+rVV10": {"highest_filled": -6.86, "lowest_empty": -0.93}, "HSE06-D3(BJ)": {"highest_filled": -7.51, "lowest_empty": -0.78}}, "dipole_e_Å": 0.44}, {"state": "the arriving gas", "is": "a molecule of HBr", "lengths_Å": {"Br161–H162": 1.42}, "stiff_vibrations_per_cm": [2637], "bonded_neighbours_Å": {"Br161": "H162 1.42", "H162": "Br161 1.42"}, "bader_charges_e": {"Br161": -0.13, "H162": 0.13}, "homo_lumo_gap_eV": {"r²SCAN+rVV10": 6.8, "HSE06-D3(BJ)": 7.31}}, {"state": "the adsorbed complex", "is": "a minimum off the path, the lowest that was found with the gas whole, which may lie at another site", "energy_eV": -0.44, "lengths_Å": {"Br161–H162": 1.46, "H162–O98": 1.7, "Br161–H101": 2.5}, "bonded_neighbours_Å": {"O98": "H102 0.97, Si74 1.64", "H101": "O97 0.97", "Br161": "H162 1.46", "H162": "Br161 1.46"}, "bader_charges_e": {"O98": -1.44, "H101": 0.62, "Br161": -0.29, "H162": 0.29, "sum over the atoms from the gas": -0.01}, "gap_eV": {"r²SCAN+rVV10": 5.81, "HSE06-D3(BJ)": 6.65}, "dipole_e_Å": 0.32}, {"state": "the path's start", "is": "a minimum", "energy_eV": -0.15, "lengths_Å": {"Si134–Br161": 4.48, "C139–H162": 3.67, "Br161–H162": 1.42, "Si134–C139": 1.86}}, {"state": "the saddle", "is": "a saddle", "energy_eV": 1.0, "lengths_Å": {"Si134–Br161": 2.95, "C139–H162": 1.19, "Br161–H162": 2.06, "Si134–C139": 2.2}, "angles_deg": {"H162–Br161–Si134": 38, "C139–Si134–Br161": 76, "Br161–H162–C139": 170, "Si134–C139–H162": 57}, "imaginary_wavenumber_per_cm": 142, "bonded_neighbours_Å": {"Si134": "O133 1.66, H162 1.83, C143 1.84, C135 1.85, C139 2.20", "C139": "H141 1.09, H142 1.09, H140 1.09, H162 1.19, Si134 2.20", "Br161": "none", "H162": "C139 1.19, Si134 1.83"}, "bader_charges_e": {"Si134": 2.96, "C139": -0.43, "Br161": -0.69, "H162": 0.1}, "gap_eV": {"r²SCAN+rVV10": 4.14, "HSE06-D3(BJ)": 4.94}, "dipole_e_Å": -0.48}, {"state": "the path's end", "is": "a minimum", "energy_eV": -1.34, "lengths_Å": {"Si134–Br161": 2.23, "C139–H162": 1.09, "Br161–H162": 3.33, "Si134–C139": 5.78}, "bonded_neighbours_Å": {"Si134": "O133 1.64, C143 1.84, C135 1.85, Br161 2.23", "C139": "H140 1.09, H142 1.09, H141 1.09, H162 1.09", "Br161": "Si134 2.23", "H162": "C139 1.09"}, "bader_charges_e": {"Si134": 3.01, "C139": -0.01, "Br161": -0.73, "H162": -0.01}, "gap_eV": {"r²SCAN+rVV10": 5.78, "HSE06-D3(BJ)": 6.58}, "dipole_e_Å": 0.37}, {"state": "the surface after the step", "is": "a minimum", "lengths_Å": {"Si134–Br161": 2.24}, "bonded_neighbours_Å": {"Si134": "O133 1.64, C143 1.84, C135 1.85, Br161 2.24", "Br161": "Si134 2.24"}, "bader_charges_e": {"Si134": 3.01, "Br161": -0.73}, "gap_eV": {"r²SCAN+rVV10": 5.77, "HSE06-D3(BJ)": 6.56}, "band_edges_from_the_vacuum_eV": {"r²SCAN+rVV10": {"highest_filled": -6.77, "lowest_empty": -1.0}, "HSE06-D3(BJ)": {"highest_filled": -7.38, "lowest_empty": -0.82}}, "dipole_e_Å": 0.37}, {"state": "the leaving gas", "is": "a molecule of CH₄", "lengths_Å": {"C139–H162": 1.09}, "bonded_neighbours_Å": {"C139": "H140 1.09, H162 1.09, H141 1.09, H142 1.09", "H162": "C139 1.09"}, "bader_charges_e": {"C139": 0.02, "H162": -0.01}, "homo_lumo_gap_eV": {"r²SCAN+rVV10": 9.73, "HSE06-D3(BJ)": 10.18}}]}, "structures": {"about": "Positions in Å of the reacting groups and the atoms that hold them, with the vacuum along +z. The minima and saddles are r²SCAN+rVV10's. The slab is periodic in its plane, so two bonded atoms may be printed a cell apart.", "the path's start": "O133 8.81 8.34 14.36; Si134 8.61 9.02 15.87; C135 9.67 10.55 15.93; C139 6.80 9.33 16.10; H140 6.61 9.75 17.09; H141 6.38 10.01 15.36; H142 6.26 8.39 16.03; C143 9.16 7.80 17.15; Br161 7.78 11.23 19.67; H162 7.52 12.01 18.51", "the saddle": "O133 8.83 8.40 14.37; Si134 8.87 8.93 15.94; C135 10.00 10.39 15.95; C139 6.73 9.38 15.74; H140 5.85 9.74 16.28; H141 6.86 10.02 14.87; H142 6.55 8.35 15.47; C143 9.01 7.37 16.92; Br161 8.13 10.03 18.58; H162 7.36 9.63 16.71", "the path's end": "O133 8.84 8.37 14.35; Si134 8.78 9.01 15.86; C135 9.81 10.54 15.93; C139 3.02 9.46 16.17; H140 1.96 9.69 16.21; H141 3.53 10.25 15.62; H142 3.17 8.50 15.67; C143 9.22 7.73 17.12; Br161 6.64 9.50 16.28; H162 3.43 9.40 17.18"}, "notes_on_the_results": {"doubts": ["The groups are crowded, and this is one of several ways to place them."]}, "run_times": ["search for the step's paths with the learned potential PET-MAD and D3(BJ) (162 atoms): 3,833 s on 16 vCPUs (AMD EPYC).", "starts for a second search with the learned potential PET-MAD and D3(BJ) (162 atoms): 414 s on 8 vCPUs (Intel Xeon).", "searches for saddles and their ends with a learned potential, and not DFT (162 atoms): 56 s on one shared H100.", "r²SCAN+rVV10 relaxation, with the learned potential PET-MAD choosing the steps, 12 runs (157 to 162 atoms): 42 to 214 s each on 16 vCPUs (AMD EPYC, AMD EPYC 9755, Intel Xeon).", "r²SCAN+rVV10 single point, with a search for lower electronic states, 15 runs (157 to 162 atoms): 60 to 166 s each on 16 vCPUs (AMD EPYC, AMD EPYC 9755).", "r²SCAN+rVV10 relaxation of a molecule in the DFT code, with the learned potential PET-MAD choosing the steps, 3 runs (2 to 5 atoms): 13 to 31 s each on 8 vCPUs (AMD EPYC).", "r²SCAN+rVV10 single point of a molecule in the DFT code, with a search for lower electronic states, 3 runs (2 to 5 atoms): 16 to 27 s each on 8 vCPUs (AMD EPYC).", "r²SCAN+rVV10 search for saddles and their ends in the DFT code, with the learned potential PET-MAD choosing the steps (162 atoms): 1,584 s on 16 vCPUs (AMD EPYC).", "search for the lowest product with the learned potential PET-MAD and D3(BJ) (162 atoms): 781 s on 16 vCPUs (AMD EPYC).", "first guesses at the step's saddles with the learned potential PET-MAD and D3(BJ) (162 atoms): 435 s on 16 vCPUs (Intel Xeon).", "relaxations with a learned potential, and not DFT (157 atoms): 36 s on one shared H100.", "checks of the proposed structures with the learned potential PET-MAD and D3(BJ) (162 atoms): 66 s on 8 vCPUs (Intel Xeon).", "rev-vdW-DF2 single point, with a search for lower electronic states, 2 runs (157 to 160 atoms): 51 to 58 s each on 16 vCPUs (AMD EPYC).", "RPBE single point, with a search for lower electronic states, 2 runs (157 to 160 atoms): 34 to 73 s each on 16 vCPUs (AMD EPYC).", "HSE06-D3(BJ) single point, with a search for lower electronic states (157 atoms): 216 s on 16 vCPUs (AMD EPYC).", "ωB97M-V single point, with a search for lower electronic states (157 atoms): 1,141 s on 16 vCPUs (Intel Xeon 6975P-C).", "rev-vdW-DF2 single point of a molecule in the DFT code, with a search for lower electronic states, 2 runs (2 to 5 atoms): 11 s each on 8 vCPUs (AMD EPYC).", "RPBE single point of a molecule in the DFT code, with a search for lower electronic states, 2 runs (2 to 5 atoms): 6 to 13 s each on 8 vCPUs (AMD EPYC).", "HSE06-D3(BJ) single point of a molecule in the DFT code, with a search for lower electronic states, 2 runs (2 to 5 atoms): 12 to 13 s each on 8 vCPUs (AMD EPYC).", "ωB97M-V single point of a molecule in the DFT code, with a search for lower electronic states, 2 runs (2 to 5 atoms): 33 to 47 s each on 8 vCPUs (AMD EPYC).", "HSE06-D3(BJ) single point, with a search for lower electronic states (160 atoms): 24 s on one H200.", "ωB97M-V single point, with a search for lower electronic states (160 atoms): 29 s on one H200.", "rev-vdW-DF2 single points on 4 structures in the DFT code, with a search for lower electronic states (162 atoms): 407 s on 16 vCPUs (AMD EPYC 9755).", "RPBE single points on 4 structures in the DFT code, with a search for lower electronic states (162 atoms): 418 s on 16 vCPUs (AMD EPYC 9755).", "HSE06-D3(BJ) single points on 4 structures in the DFT code, with a search for lower electronic states (162 atoms): 56 s on one H100.", "ωB97M-V single points on 4 structures in the DFT code, with a search for lower electronic states (162 atoms): 111 s on one H100.", "r²SCAN+rVV10 force constants by finite differences in the DFT code, 5 runs (157 to 162 atoms): 824 to 1,826 s each on 16 vCPUs (AMD EPYC, AMD EPYC 9755).", "r²SCAN+rVV10 force constants by finite differences in the DFT code, 2 runs (2 to 5 atoms): 20 to 98 s each on 8 vCPUs (AMD EPYC).", "single points of a molecule or a capped cluster in HSE06-D3(BJ), ωB97M-V, r²SCAN+rVV10, in a triple-zeta basis, in the DFT code, 8 runs (2 to 17 atoms): 5 to 20 s each on 8 vCPUs (AMD EPYC, AMD EPYC 9755).", "CCSD(T) of a molecule or a capped cluster in a triple-zeta basis, with MP2 in a quadruple-zeta one, in the DFT code, 3 runs (2 to 15 atoms): 5 to 119 s each on 8 vCPUs (AMD EPYC).", "CCSD(T) of a molecule or a capped cluster in a triple-zeta basis, with MP2 in a quadruple-zeta one, in the DFT code, 5 runs (12 to 17 atoms): 25 to 59 s each on 16 vCPUs (AMD EPYC, AMD EPYC 9755)."]}